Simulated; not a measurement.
{"formula": "BaSr3Cl8", "space_group": "I4/mmm", "property": "orbital make-up of the electronic states", "method": {"name": "r²SCAN+rVV10, with Löwdin's projections of the states", "program": "our DFT code", "known_error": "In our tests on 61 crystals, our DFT code and VASP agreed within 0.05 eV on a centre and 1 point on a share nine times in ten, but another choice of orbitals often changes a share by 10 to 60% of itself, and typically moves a centre by 0.1 eV, or by 0.3 for an early metal's d and 0.7 for a metal's p."}, "notes": ["Our DFT code projects the states on free atoms' orbitals, made orthogonal by Löwdin's method, and our own script averages over energy, so counts and shares are approximate.", "A shell's centre is the mean energy of the middle 80% of its filled states, over all its element's atoms, and its marks are the means around their 10% and 90% points. Its count includes its share of the bonds, so a formally empty shell has one too.", "Energies are from the valence-band top, and states are counted down to −17 eV. A shell may have gaps between its marks, so its centre is a mean and needn't be a level. Weight in a distant band can pull a mark far out, and the centre too.", "The shares of the highest filled and the lowest empty state are means over any states that are degenerate with them. Those within 0.3 eV can differ, since a flatter band nearby can outweigh that state.", "The rest of the states lies in shells that aren't named, such as most elements' outer s, or in no orbital, as between the atoms. Most metals' empty p shells aren't projected on, so their neighbours' counts and shares take in part of that weight.", "The empty d shells of Ba and Sr are projected on for the shares, and not for the counts.", "The d shells of Ba and Sr are wide enough to take in part of the neighbours' states, so their weight in the filled states can be too high.", "These states are calculated without spin–orbit coupling, which would split Ba 5p.", "The remaining notes are on the crystal's structure and ground state.", "The gap of a halide in r²SCAN+rVV10 is typically 25 to 35% too narrow, by our tests."], "values": {"filled_shells": {"Ba 5p": {"electrons_per_atom": 6.0, "centre_eV": -10.22, "lower_mark_eV": -10.6, "upper_mark_eV": -10.0}, "Cl 3p": {"electrons_per_atom": 5.8, "centre_eV": -1.21, "lower_mark_eV": -2.1, "upper_mark_eV": -0.3}}, "shares_within_0.3_eV_of_the_valence_band_top_percent": {"Cl 3p": 97, "Sr 4d": 1, "Ba 5d": 1, "the rest": 1}, "shares_within_0.3_eV_of_the_conduction_band_bottom_percent": {"Sr 4d": 37, "Ba 5d": 33, "Cl 3p": 6, "the rest": 24}, "shares_of_the_highest_filled_state_percent": {"Cl 3p": 100}, "shares_of_the_lowest_empty_state_percent": {"Sr 4d": 39, "Ba 5d": 36, "Cl 3p": 6, "the rest": 19}}, "structure": {"cell": {"a": 7.039, "c": 14.068}, "sites": [["Ba", "2a", 0, 0, 0], ["Sr", "2b", 0, 0, 0.5], ["Sr", "4d", 0, 0.5, 0.25], ["Cl", "16m", 0.2443, 0.2443, 0.3724]], "relaxed_in": "r²SCAN+rVV10", "starting_structure": "a calculated one from the Alexandria database"}, "ground_state": {"method": "r²SCAN+rVV10", "program": "our DFT code", "energy_above_hull_meV_per_atom": 18, "magnetic_order": "none"}, "notes_on_the_results": {"notes": ["The highest energy at which Ba 5p holds most of the states is −10.17 eV, and the next band begins 7.45 eV above that."]}, "run_times": {"this_property": ["Our DFT code, r²SCAN+rVV10 single point with density of states, 2 runs (12 atoms, 4×4×4 k-mesh, 9×9×9 k-mesh for the density of states): 13 to 23 s each on 16 vCPUs.", "Of these, the runs added for the analysis of the shells (methods run: r²SCAN+rVV10) used 6.1 vCPU-minutes.", "Of these, the runs added for the analysis of the band edges (methods run: r²SCAN+rVV10) used 3.5 vCPU-minutes.", "A calculation may also rest on runs that weren't added for it."]}}